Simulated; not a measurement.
{"formula": "Sc5ZrNi4", "space_group": "P4/mmm", "property": "surface energy and work function", "of": {"face": "(1 0 1)", "termination": "Ni, with Sc at 0.14 Å and Ni at 0.56 Å beneath it as cut"}, "method": {"name": "r²SCAN on a slab", "program": "dft", "known_error": "In our r²SCAN tests on four faces of Fe and Ni, work functions were 0.25 to 1.0 eV too low, and Fe's mean surface energy matched measurement; other magnets' are untested."}, "notes": ["The slab was started in the crystal's magnetic order, and no other was tried at the face.", "The surface stress is rough: in our test on one face of a metal, it went from 0.8 to 1.9 N/m with the mesh and the thickness.", "The cut breaks 28.9 Sc–Ni (2.72 to 2.73 Å), 9.0 Ni–Ni (3.15 to 3.16 Å), 9.0 Sc–Sc (3.16 Å), 7.2 Sc–Zr (3.25 Å) and 1.8 Zr–Zr (3.16 Å) bonds per nm², for the two new faces together.", "The slab is bare and stoichiometric. A learned potential (PET-OMat) chose its cut and starting positions, from which r²SCAN relaxed it. A reconstruction may have been missed, and no other thickness was tried."], "caution": "The crystal's structure or ground state is in some doubt; see the notes after the results.", "values": {"surface_energy_J_per_m2": 1.82, "work_function_eV": 3.83, "tensile_surface_stress_averaged_over_directions_N_per_m": 0.5, "outer_atoms_move_out_from_slab_middle_A": {"Ni": -0.38}}, "structure": {"cell": {"a": 3.158, "c": 17.252}, "sites": [["Sc", "1a", 0, 0, 0], ["Sc", "2g", 0, 0, 0.1826], ["Sc", "2g", 0, 0, 0.3634], ["Zr", "1d", 0.5, 0.5, 0.5], ["Ni", "2h", 0.5, 0.5, 0.0914], ["Ni", "2h", 0.5, 0.5, 0.2727]], "relaxed_in": "r²SCAN", "starting_structure": "a calculated one from the Alexandria database", "slab": {"atoms": 80, "thickness_A": 12.4, "surface_cell": {"a": 6.32, "b": 17.54, "gamma": 90.0}}}, "ground_state": {"method": "r²SCAN", "program": "dft", "energy_above_hull_meV_per_atom": 38, "magnetic_order": "antiferromagnetic", "kind_of_order_is_decided_in_this_method": false}, "notes_on_the_results": {"notes": ["The remaining notes are on the crystal's structure and ground state.", "The magnetic order is undecided, since the lowest states are too close to rank with confidence. Only some starts reach its moments, and DFT often gives such a metal moments that the real one lacks, so this one's may not be real."]}, "run_times": {"this_property": ["The learned potential PET-OMat, first guess at the structure, which DFT may not use (20 atoms): 9 s on 4 vCPUs (AMD EPYC).", "The learned potential PET-OMat, screening and relaxations of candidate slabs, 4 runs: from 63 s (at most 100 atoms, 3 faces) to 3.6 min (at most 96 atoms, 7 faces) on 16 vCPUs, summing to 7.7 min.", "r²SCAN relaxation in a fixed cell, 3 runs (spin-polarised, cell with vacuum): from 88 s (20 atoms, 81 k-points, 4 steps) to 28 min (80 atoms, 18 k-points, 5 steps) on 16 vCPUs, summing to 52 min.", "r²SCAN relaxation in a fixed cell (80 atoms, 18 k-points, spin-polarised, cell with vacuum, 7 steps): 20 min on 32 vCPUs (AMD EPYC).", "r²SCAN single point, 7 runs (spin-polarised): from 2.4 min (20 atoms, 169 k-points, cell with vacuum) to 53 min (80 atoms, 36 k-points, cell with vacuum) on 16 vCPUs (Intel Xeon), summing to 2.0 h.", "Together these used 58 vCPU-hours.", "These runs were for 4 cuts of its faces together."]}}